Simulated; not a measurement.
{"step": "CH2C(C)C(C)CH2O* + O* → CH2C(C)C(C)CHO* + OH*", "face": "Ru(0001)", "about": "Part of a network of reactions for the thermal atomic layer deposition of Ru on itself. The slab was cut from the crystal at rev-vdW-DF2's lattice (a = 2.711, c = 4.276 Å), and is 6.4 Å thick, with its lowest 50% of atoms held. In rev-vdW-DF2's tests of this slab with Cl, CO and an adatom, a finer k-mesh than the energies' moved an energy of adsorption by up to 0.01 eV (0.5%), a wider cell (where the site was the same) by 0.01 eV (0.6%), and more held layers by 0.07 eV (3.3%), where the percentages are of those energies' mean size.", "method": "Plane-wave PAW DFT in our DFT code. rev-vdW-DF2 made the structures and vibrations, from starts that learned potentials proposed, and r²SCAN+rVV10, optB88-vdW and RPBE are single points on those structures. optB88-vdW is close kin to rev-vdW-DF2, so their agreement shows little, and RPBE has no dispersion, so it binds large fragments too weakly. A star marks what is adsorbed. Each fragment is alone in its cell on a clean face, where a film that grows is crowded and rough. Energies are electronic, with no zero-point energy unless they say so. The slab is Ru64, with its lowest 32 atoms held, in a cell of 1.02 nm² by 22.5 Å, with a dipole correction. Its k-mesh is 2×2 shifted for structures and 3×3 shifted for energies, which are extrapolated from a Gaussian smearing of 0.2 eV. Each energy had a search for lower electronic states. rev-vdW-DF2's also tested for a magnet, and the other methods have spin only where it found one. Wavenumbers are with the slab held still, so by the reduced mass the stretch of a bond to one of its atoms is too low, by up to about half where that atom is much the lighter. Reactants and products are each at their lowest found, and apart, from runs that aren't among those timed here. Atoms count as bonded within 1.22 times the sum of their covalent radii plus 0.1 Å, and hollows of different stacking aren't told apart.", "search": "The learned potential PET-MAD began 18 scans and 40 guesses with the bonds half made, and refined the lowest, which it also tried at 24 other places. Another learned potential climbed from 32 copies of the lowest tops. DFT tried 4 of the lowest paths, and a lower one may exist. Moves between sites and conformers are taken to be faster than the step. One calculator jumped between all these structures, which is the likely cause of any warning on its trajectory's energy.", "known_errors": ["Against 15 barriers of small molecules on Ru, Rh, Ir and NiAl, derived from measurements (three are those of functionals that match molecular beams, one of them RPBE), the mean absolute error was 0.41 eV (46% of the mean size) in rev-vdW-DF2, 0.50 (55%) in r²SCAN+rVV10, 0.35 (39%) in optB88-vdW and 0.16 (18%) in RPBE. On average rev-vdW-DF2 put the 7 from the gas 0.56 eV (77%) too low, the 5 splittings on the surface 0.29 eV (31%) too low and the 3 recombinations 0.28 eV (22%) too high. In rev-vdW-DF2, 29 differences between them of over 0.2 eV (0.87 on average) were 58% off, and 86% had the right sign. So rev-vdW-DF2 missed our pass mark (0.2 eV and 25%, with differences under 50% off and 85% right in sign). RPBE met it. Trends between faces are barely tested. No measured case had a halogen, a precursor or a large ligand, or was on Mo or a silicide.", "A random 162 steps were searched again on PET-MAD alone, about three times as hard and from another seed. In rev-vdW-DF2 its top was over 0.1 eV lower (about 14% of a typical barrier) in 24, and that much higher in 11. Only 10 of the lower ones were converged saddles that lead to the products, and those were at most 0.5 eV lower.", "As a test of the program alone, VASP made r²SCAN+rVV10 single points on the same structures for 1099 steps of smaller fragments without spin. Its barriers differed from our DFT code's by a mean 0.004 eV (0.6% of their mean size), and by at most 0.03."], "outcome": "The top is a saddle that was converged on DFT's forces, with a negative curvature along its mode. DFT relaxations from its two sides gave the structures before and after it. Those could stop at 0.05 eV/Å, so either may be a shelf and no true minimum.", "top_above_the_reactants_eV": {"rev-vdW-DF2": 1.79, "r²SCAN+rVV10": 2.01, "optB88-vdW": 1.81, "RPBE": 1.72, "range": "0.29 eV, 16% of their mean size (0.22 eV without RPBE)"}, "reaction_energy_eV": {"rev-vdW-DF2": 0.45, "r²SCAN+rVV10": 0.44, "optB88-vdW": 0.51, "RPBE": 0.45, "range": "0.07 eV, 15% of their mean size (0.07 eV without RPBE)", "signs": "agree"}, "rates": {"about": "By transition-state theory, at kT/h over the highest in free energy of the top and the two sides, with no tunnelling, diffusion or count of equivalent paths. Where two fragments meet, a constant is per site, and is to be multiplied by both coverages. The adsorbate's atoms vibrate harmonically on a rigid slab, with imaginary modes and those under 50 cm⁻¹ raised to that, which understates the entropy of what is loosely bound.", "°C": [200, 300, 400], "forward": {"rev-vdW-DF2_zero_point_change_to_the_top_eV": -0.17, "rev-vdW-DF2_prefactor_over_the_top_at_300_°C_per_s": "1.2e+13", "log10_rate_constant_per_s": {"rev-vdW-DF2": [-4.3, -1.2, 1.0], "r²SCAN+rVV10": [-6.6, -3.1, -0.6], "optB88-vdW": [-4.5, -1.3, 0.9], "RPBE": [-3.5, -0.5, 1.6], "range": [3.1, 2.6, 2.2], "range_without_RPBE": [2.3, 1.9, 1.6]}}, "backward": {"rev-vdW-DF2_zero_point_change_to_the_top_eV": -0.12, "rev-vdW-DF2_prefactor_over_the_top_at_300_°C_per_s": "3.3e+12", "log10_rate_constant_per_s": {"rev-vdW-DF2": [-0.5, 1.8, 3.4], "r²SCAN+rVV10": [-3.0, -0.3, 1.6], "optB88-vdW": [0.0, 2.2, 3.7], "RPBE": [0.3, 2.4, 3.9], "range": [3.3, 2.7, 2.3], "range_without_RPBE": [3.0, 2.5, 2.1]}}}, "in_rev-vdW-DF2": {"apart": {"CH2C(C)C(C)CH2O*": "C to 3 Ru (×2); C to 1 Ru (×3); O to 2 Ru", "O*": "O to 3 Ru", "CH2C(C)C(C)CHO*": "C to 3 Ru (×2); C to 1 Ru (×4); O to 1 Ru", "OH*": "O to 3 Ru"}, "along_the_path": {"before": {"eV_against_the_top_on_the_structures_mesh": -1.5, "parting_C8–H9_Å": 1.1, "forming_H9–O12_Å": 2.64, "bonded": "C to 3 Ru (×2); C to 1 Ru (×3); O to 2 Ru; O to 3 Ru"}, "top": {"eV_against_the_top_on_the_structures_mesh": 0.0, "parting_C8–H9_Å": 1.35, "forming_H9–O12_Å": 1.28, "bonded": "C to 3 Ru (×2); C to 1 Ru (×3); O to 1 Ru; O to 2 Ru"}, "after": {"eV_against_the_top_on_the_structures_mesh": -0.98, "parting_C8–H9_Å": 3.16, "forming_H9–O12_Å": 0.97, "bonded": "C to 3 Ru (×2); C to 1 Ru (×3); O to 3 Ru"}}, "at_the_top": {"bonds_to_the_slab_Å": {"C1–Ru(s)": [1.99, 2.06, 2.08], "C2–Ru(s)": [2.23], "C3–Ru(s)": [2.3], "C6–Ru(s)": [2.23], "C7–Ru(s)": [1.96, 1.99, 2.12], "O11–Ru(s)": [2.09], "O12–Ru(s)": [2.04, 2.06]}, "own_bonds_Å": {"C1–C2": 1.47, "C2–C3": 1.42, "C2–C6": 1.51, "C6–C7": 1.43, "C6–C8": 1.5, "C8–H9": 1.35, "C8–O11": 1.35}, "bader_charge_e": -2.08, "bader_charges_e": {"C1": -0.49, "C2": -0.03, "C3": -0.13, "C6": -0.09, "C7": -0.47, "C8": 0.5, "O11": -0.99, "O12": -0.89}, "work_function_eV": {"clean": 5.3, "with_it": 4.92}, "d_band_centre_of_the_bonded_atoms_when_clean_eV": -1.46, "largest_move_of_a_slab_atom_Å": 0.21, "wavenumbers_cm-1": "1477i 147 185 238 263 284 302 315 337 416 425 461 472 512 554 595 611 629 648 726 834 889 948 965 1030 1102 1166 1192 1232 1265 1287 1295 1432 2905 3033 3121", "structure_Å": "C1 0.00 0.00 1.34; C2 -0.58 -1.11 2.12; C3 -1.97 -0.99 2.39; H4 -2.34 -0.02 2.73; H5 -2.54 -1.86 2.72; C6 0.21 -2.39 2.04; C7 1.38 -2.19 1.23; C8 -0.05 -3.74 2.63; H9 -1.33 -3.98 2.28; H10 -0.12 -3.80 3.73; O11 0.64 -4.79 2.11; O12 -2.35 -4.32 1.57; Ru(s) 1.38 -0.59 0.04; Ru(s) -0.09 1.68 0.15; Ru(s) -1.56 -0.70 0.15; Ru(s) -0.09 -2.94 -0.10; Ru(s) 2.73 -3.02 0.07; Ru(s) 1.23 -5.27 0.16; Ru(s) -2.79 -3.04 0.02; Ru(s) -1.47 -5.30 0.01"}}, "run_times": ["a search for a fragment's poses with the learned potential PET-MAD (75 atoms): 242 s on 16 vCPUs (AMD EPYC).", "a search for a step's saddles with the learned potential PET-MAD (76 atoms): 1,197 s on 16 vCPUs (AMD EPYC).", "rev-vdW-DF2 search for a saddle and its ends in our DFT code, with the learned potential PET-MAD choosing the steps, 2 runs (76 atoms): 452 to 618 s each on 16 vCPUs (AMD EPYC).", "rev-vdW-DF2 relaxation of a slab in our DFT code (64 atoms): 29 s on 16 vCPUs (AMD EPYC).", "rev-vdW-DF2 single point on a slab in our DFT code, with a search for lower electronic states, 3 runs (64 to 76 atoms): 16 to 310 s each on 16 vCPUs (AMD EPYC).", "r²SCAN+rVV10 single point on a slab in our DFT code, with a search for lower electronic states, 2 runs (64 to 76 atoms): 130 to 136 s each on 16 vCPUs (AMD EPYC).", "optB88-vdW single point on a slab in our DFT code, with a search for lower electronic states, 2 runs (64 to 76 atoms): 32 to 52 s each on 16 vCPUs (AMD EPYC).", "RPBE single point on a slab in our DFT code, with a search for lower electronic states, 2 runs (64 to 76 atoms): 24 to 34 s each on 16 vCPUs (AMD EPYC).", "searches for saddles and their ends with a learned potential, and not DFT (76 atoms): 19 s on one shared H100.", "rev-vdW-DF2 force constants of an adsorbate by finite differences in our DFT code, 2 runs (76 atoms): 399 to 493 s each on 16 vCPUs (AMD EPYC)."]}